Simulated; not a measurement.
{"formula": "RbKGeSe2S", "space_group": "C2/m", "property": "band gap", "method": {"name": "HSE06, without phonons or spin–orbit coupling, but for the values that name the coupling", "program": "dft", "known_error": "In our tests on 150 semiconductors to which it gave 1 to 4 eV, HSE06 missed the measured gap by 0.3 eV on average, and was up to about 1 eV too narrow in ionic ones."}, "notes": ["Coordinates of k are in the reciprocal axes of the conventional cell."], "values": {"band_gap_eV": 2.76, "gap_type": "indirect", "valence_top_at": "zone-boundary point k = (0, 0, 0.5)", "conduction_bottom_at": "zone-boundary point k = (1, 0, −0.5)", "least_direct_gap_eV": 2.83, "least_direct_gap_at": "zone-boundary point k = (1, 0, −0.5)", "band_gap_with_spin_orbit_eV": 2.72}, "structure": {"cell": {"a": 13.71, "b": 6.884, "c": 9.899, "beta": 127.06}, "sites": [["Rb", "4i", 0.2033, 0, 0.8239], ["K", "4i", 0.4157, 0, 0.6391], ["Ge", "4i", 0.1197, 0, 0.1859], ["Se", "4i", 0.113, 0, 0.4116], ["Se", "4i", 0.3079, 0, 0.2403], ["S", "4g", 0, 0.2454, 0]], "relaxed_in": "r²SCAN+rVV10", "starting_structure": "a calculated one from the Open Quantum Materials Database"}, "ground_state": {"method": "r²SCAN+rVV10", "program": "dft", "energy_above_hull_meV_per_atom": 0, "band_gap_eV": 2.1, "magnetic_order": "none"}, "notes_on_the_results": {"notes": ["The gap with spin–orbit coupling is HSE06's, less the 0.04 eV that the coupling takes from the gap in r²SCAN on this structure."]}, "run_times": {"this_property": ["HSE06 single point with band energies (12 atoms, 30 k-points, bands at 4 k-points): 33 s on 16 vCPUs (Intel Xeon).", "r²SCAN single point, 2 runs (12 atoms): 14 s (30 k-points) and 28 s (108 k-points) on 4 vCPUs (Intel Xeon).", "r²SCAN single point with band energies (12 atoms, 30 k-points, bands at 62 k-points): 19 s on 16 vCPUs (Intel Xeon).", "r²SCAN single point with band energies (12 atoms, 30 k-points, bands at 10 k-points): 20 s on 4 vCPUs (Intel Xeon).", "r²SCAN+SOC single point with band energies (12 atoms, 30 k-points, with a search for the band edges over many further k-points): 34 s on 16 vCPUs (Intel Xeon).", "Together these used 27 vCPU-minutes.", "Of these, the runs added for a study of the band edges with spin–orbit coupling (methods run: r²SCAN, r²SCAN+SOC) used 18 vCPU-minutes.", "A calculation may also rest on runs that weren't added for it."]}}